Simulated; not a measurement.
{"formula": "IrNb4S8", "space_group": "P6_3/mmc", "property": "Mössbauer parameters", "of": {"nucleus": "193Ir"}, "method": {"name": "r²SCAN", "program": "dft", "known_error": "These runs use's own PAW data, which differ from the ground state's."}, "notes": ["Spin–orbit coupling is left out, which can move the gradients at and beside Ir. In our tests it moved some heavy elements' by next to nothing, and Bi's in Bi₂Se₃ by over half."], "values": {"sites": {"Ir": {"isomer_shift_mm_per_s": -1.33, "quadrupole_splitting_mm_per_s": 0.21, "Vzz_1e21_V_per_m2": 1.37, "asymmetry": 0, "Vzz_axis": "along c"}}}, "structure": {"cell": {"a": 6.68, "c": 11.958}, "sites": [["Ir", "2a", 0, 0, 0], ["Nb", "2b", 0, 0, 0.25], ["Nb", "6h", 0.4915, 0.983, 0.25], ["S", "4f", "1/3", "2/3", 0.1148], ["S", "12k", 0.1663, 0.3326, 0.6202]], "relaxed_in": "r²SCAN", "starting_structure": "a guess, made by putting other elements into another crystal's structure, and relaxing or resizing it with learned potentials"}, "ground_state": {"method": "r²SCAN", "program": "dft", "energy_above_hull_meV_per_atom": 0, "magnetic_order": "none"}, "notes_on_the_results": {"notes": ["The parameters are for atoms at rest. Velocities are for the γ ray of 73 keV. The splitting has the sign of eQVzz, for the ground level's tabulated quadrupole moment Q of +751 mb (Stone, IAEA, INDC(NDS)-0833, 2021).", "At Ir, a coarser mesh of k-points changes the quadrupole splitting by 0.02 mm/s.", "By Löwdin's projections in the DFT code, Ir's d orbitals hold 7.84 electrons, and dxy + dx²−y² − (dxz + dyz)/2 − dz² is +0.13, with z along the axis of Vzz. These counts move charge from anions to cations, so they compare only between sites with like neighbours, and to about 0.03 electron. A positive imbalance makes Vzz more positive, but uneven p orbitals, which aren't counted, often outweigh it.", "The isomer shift is against Ir metal, from the density at the nucleus by a straight line that is fitted to the measured shifts of 7 sites. So few sites make the known error itself unsure, and five of them are complex ions, which we calculated in salts of our own choice."]}, "run_times": {"this_property": ["r²SCAN single point with electric field gradients (26 atoms, 320 k-points): 76 s on 4 vCPUs (Intel Xeon).", "r²SCAN single point with electric field gradients on a coarser k-mesh as a check (26 atoms, 144 k-points): 27 s on 4 vCPUs (Intel Xeon).", "r²SCAN single point (26 atoms, 320 k-points): 19 s on 16 vCPUs (AMD EPYC).", "Together these used 12 vCPU-minutes."]}}